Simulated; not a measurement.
{"formula": "C12H10Cl2CsN2O4", "space_group": "P-1", "property": "band gap under pressure", "method": {"name": "r²SCAN+rVV10, from cells of slightly less and more volume with the shape and atoms relaxed, at 0 K", "program": "dft", "known_error": "In our tests of r²SCAN on nine mostly stiff crystals without moments, the gap's dE/d ln V was on average 1.0 eV from the measured one and its dE/dP 7 meV per GPa, though a soft crystal's error per GPa can be many times that."}, "notes": ["Its molecules, chains or layers are only weakly bound to one another, so the modulus, and any slope per GPa, is rough."], "caution": "Some of these results are doubtful; see the notes after them.", "structure": {"cell": {"a": 5.947, "b": 10.595, "c": 12.365, "alpha": 108.86, "beta": 92.58, "gamma": 90.78}, "sites": [["Cs", "2i", 0.252, 0.4687, 0.1254], ["C", "2i", 0.2289, 0.0425, 0.9828], ["C", "2i", 0.21, 0.6124, 0.4448], ["C", "2i", 0.2315, 0.9269, 0.879], ["C", "2i", 0.2453, 0.014, 0.0899], ["C", "2i", 0.2417, 0.7995, 0.8825], ["C", "2i", 0.2551, 0.1266, 0.1902], ["C", "2i", 0.2566, 0.8848, 0.0939], ["C", "2i", 0.2579, 0.1625, 0.5456], ["C", "2i", 0.2572, 0.7701, 0.9903], ["C", "2i", 0.2702, 0.8605, 0.1998], ["C", "2i", 0.3885, 0.7226, 0.4922], ["C", "2i", 0.4221, 0.2792, 0.5841], ["O", "2i", 0.1841, 0.3475, 0.8607], ["O", "2i", 0.2158, 0.159, 0.9807], ["O", "2i", 0.275, 0.6546, -0.0076], ["O", "2i", 0.4001, 0.3721, 0.6725], ["N", "2i", 0.2614, 0.2211, 0.2703], ["N", "2i", 0.2791, 0.8421, 0.2872], ["H", "2i", 0.088, 0.6164, 0.5091], ["H", "2i", 0.1178, 0.624, 0.3703], ["H", "2i", 0.1207, 0.1752, 0.6034], ["H", "2i", 0.1917, 0.1493, 0.4585], ["H", "2i", 0.2015, 0.2588, 0.8657], ["H", "2i", 0.2504, 0.3475, 0.7899], ["H", "2i", 0.2836, 0.5138, 0.4195], ["H", "2i", 0.3147, 0.8211, 0.5125], ["H", "2i", 0.3474, 0.0718, 0.5418], ["H", "2i", 0.4664, 0.7203, 0.5736], ["Cl", "2i", 0.2265, 0.9627, 0.7536], ["Cl", "2i", 0.2422, 0.6634, 0.7618]], "relaxed_in": "r²SCAN+rVV10", "starting_structure": "a measured one from the Crystallography Open Database"}, "values": {"gap_slope_with_pressure_meV_per_GPa": -76.8, "gap_slope_with_log_volume_eV": 0.96, "least_direct_gap_slope_with_log_volume_eV": 0.88, "hydrostatic_bulk_modulus_GPa": 12.5}, "ground_state": {"method": "r²SCAN+rVV10", "program": "dft", "energy_above_hull_meV_per_atom": 339, "band_gap_eV": 0.52, "magnetic_order": "none"}, "notes_on_the_results": {"notes": ["With 2% less and more volume (steps of 0.02 in ln V), and the shape and atoms relaxed, the pressure changes by +0.27 and −0.23 GPa, which is a bulk modulus of 12.5 GPa. Each 1% of volume changes a by 0.50%, b by 0.22% and c by 0.21%, and the angles too.", "The r²SCAN+rVV10 gap changes by −19 meV when squeezed and by +19 meV when stretched, so dE/d ln V is 0.96 eV and dE/dP is −76.8 meV per GPa.", "The least direct gap changes by −17 meV when squeezed and by +18 meV when stretched, so its dE/d ln V is 0.88 eV and its dE/dP is −70.6 meV per GPa.", "Its elastic constants didn't settle whether the structure is mechanically stable, and these results are for it with its symmetry kept.", "A slope of under 1 eV in the volume is within the method's error, so even its sign is unsure.", "The remaining notes are on the crystal's structure and ground state.", "At its size, the gap in r²SCAN+rVV10 is typically 20 to 40% too narrow, by our tests, and can be under half the real one."]}, "run_times": {"this_property": ["r²SCAN+rVV10 relaxation in a fixed cell, 11 runs (62 atoms, 60 k-points): from 77 s (7 steps) to 3.5 min (14 steps) on 16 vCPUs (AMD EPYC), summing to 23 min.", "r²SCAN+rVV10 single point with band energies, 3 runs (62 atoms, bands at 48 k-points): from 25 s (30 k-points) to 27 s (36 k-points) on 16 vCPUs (AMD EPYC), summing to 79 s.", "Together these used 6.4 vCPU-hours."]}}